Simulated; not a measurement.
{"subject": "Diffusion of one Ta adatom on Al(111)", "series": ["Adatoms on Al(111), in which the adatom changes", "Ta adatoms on metals' close-packed faces, in which the substrate's metal changes"], "substrate": "The cell has Al₆₄ and one adatom, in 11.28 × 11.28 Å at 60°, and is 22.4 Å high. It was cut from the fcc crystal (a = 3.990 Å in r²SCAN+rVV10), with close-packed rows along x, and its lowest 32 atoms are held. The clean slab was relaxed in each semilocal method, also from one random shake, which found nothing lower by over 0.02 eV. No other reconstruction was tried, whatever the real face does.", "method": {"r²SCAN+rVV10": "Plane-wave PAW in the DFT code, with a cutoff of 450 eV (the middle of a smooth one), 3 × 3 k-points centred on Γ, Gaussian smearing of 0.15 eV extrapolated to zero, and a dipole correction. Spin is collinear, with a free moment. Each site and saddle is converged to 0.03 eV/Å on DFT's own forces, and each saddle's DFT curvature along its path is negative or nearly zero, unless a doubt says otherwise. Forces had an SCF tolerance of 1e-6 eV an atom, which is looser than the default. Each energy had the default, and the program's search for lower electronic states.", "PBEsol": "Converged in the same way at its own lattice constant (+0.6%), with a cutoff of 420 eV. r²SCAN+rVV10's points didn't give its barriers, so it had a search of its own, from those paths.", "RPBE": "Converged in the same way at its own lattice constant (+1.9%), with a cutoff of 420 eV. Its points began at r²SCAN+rVV10's, and it had no search of its own for other sites or paths.", "search": "The learned potential PET-MAD-S v1.6.0, corrected to this case's 32 r²SCAN+rVV10 points, proposed the structures. From 6 unlike places it found 4 sites and traced 6 paths between sites, and 4 exchanges with one surface atom, of which DFT followed the lowest if it came within about 0.6 eV of the hops. Every energy here is DFT's, but which sites a saddle joins, and the stability of each point in other directions, rest on that corrected potential.", "left_out": "The energies have no zero-point or thermal part, and no spin–orbit coupling. The cell is neutral, and the surface has no defects but those named."}, "known_errors": ["Against 87 measured barriers on flat faces, mostly of metals, r²SCAN+rVV10's median error is 26% (0.08 eV), more often too high than too low, which misses our mark of 20%. Between cases that share an adatom or a substrate and differ by over 0.1 eV, it has the right order in 169 of 186 pairs, with a mean error of 47% of the mean difference. The measurements have errors too, and those of different laboratories sometimes differ severalfold. On the 67 that all three have, the median errors are 25% in r²SCAN+rVV10, 26% in PBEsol and 19% in RPBE.", "Against 26 measured adsorption energies of metal atoms, nearly all on metals, r²SCAN+rVV10's median error is 26% (0.53 eV; always guessing the measured median gives 15%), and it binds too strongly in 21. That misses our mark of 10%.", "A harder search from other starts, begun on another potential, was made for 24 random cases of this sort. It changed none of 31 barriers by over 0.03 eV, and 2 more had a value in only one of the searches. Rearranged structures are only met by chance, and it met one over 0.1 eV below the usual search's lowest in 1 of those cases. In one its lowest site was 1.6 eV (20%) higher.", "In 15 random cases on flat metals, two more layers with a finer k-mesh and more vacuum changed barriers by a mean of 0.01 eV (2% of their mean size) and at most 0.03 eV, and adsorption energies by a mean of 0.04 eV (1% or less of their mean size) and at most 0.14 eV. In 1 case the larger cell gave no barrier. In one more the two cells' lowest sites were unlike structures, 2.8 eV apart.", "In 11 random cases on flat metals, a wider cell changed barriers by a mean of 0.01 eV (3% of their mean size) and at most 0.07 eV, and adsorption energies by a mean of 0.04 eV (1% of their mean size) and at most 0.11 eV. In one more the two cells' lowest sites were unlike structures, 1.1 eV apart."], "meanings": "An adsorption energy is from the clean slab and the free atom, and is negative where the atom binds. A barrier for hopping is the highest saddle on the lowest route that was found from the adatom's lowest site to a copy of it, less that site's energy. A structure counts as rearranged, and not as a site, if an atom of the slab has left its place, or if the adatom lies over 2 Å below where it would touch the slab from above (by covalent radii). In an exchange the adatom takes a surface atom's place, and that atom becomes the adatom. Its barrier also counts from the lowest site.", "doubts": ["Some of these results are doubtful; see the notes after them."], "energies_eV": {"barrier for hopping, in the easiest direction": {"r²SCAN+rVV10": 0.138, "PBEsol": 0.098, "RPBE": 0.164}, "barrier for exchange with a surface atom": {"r²SCAN+rVV10": 0.639, "PBEsol": 0.228, "RPBE": 0.462}, "adsorption energy": {"r²SCAN+rVV10": -4.298, "PBEsol": -5.094, "RPBE": -4.019}, "energy after an exchange, from the adatom's lowest site": {"r²SCAN+rVV10": -3.212}}, "agreement_between_methods": ["The barrier for hopping spans 0.066 eV among these 3 methods, or 50% of their mean size.", "The adsorption energy spans 1.075 eV among these 3 methods, or 24% of their mean size.", "Of the easiest hop and exchange, the easiest hop is lower in r²SCAN+rVV10, PBEsol and RPBE.", "They agree on the sign of each energy that more than one of them gives."], "rates_per_second": {"about": "At 25, 100, 250 and 400 °C, for crossing one copy of that saddle from the site that its barrier counts from, by transition-state theory with no tunnelling or recrossing. The prefactors haven't been checked against measurements, and an error of 0.1 eV in a barrier changes a rate 49-fold at 25 °C and 5.6-fold at 400 °C.", "hopping, in the easiest direction": {"prefactor": "6.2e12, 7.8e12, 1.1e13, 1.4e13 (assumed to be kT/h, so these rates may be tenfold off or more)", "note": "The barrier is under 3 kT from 250 °C in PBEsol, and from 400 °C in r²SCAN+rVV10 and RPBE. The motion is then no longer by separate hops, and the rate is only a scale.", "r²SCAN+rVV10": "2.9e10, 1.1e11, 5.1e11, 1.3e12", "PBEsol": "1.4e11, 3.7e11, 1.2e12, 2.6e12", "RPBE": "1.0e10, 4.7e10, 2.9e11, 8.3e11", "fastest_over_slowest": "13, 7.8, 4.3, 3.1"}, "exchange with a surface atom": {"prefactor": "6.2e12, 7.8e12, 1.1e13, 1.4e13 (assumed to be kT/h, so these rates may be tenfold off or more)", "r²SCAN+rVV10": "9.8e1, 1.8e4, 7.6e6, 2.3e8", "PBEsol": "8.7e8, 6.5e9, 6.9e10, 2.8e11", "RPBE": "9.6e4, 4.5e6, 3.9e8, 4.9e9", "fastest_over_slowest": "8.9e6, 3.6e5, 9.1e3, 1.2e3"}}, "routes_in_r²SCAN+rVV10": {"barrier for hopping, in the easiest direction": "Routes of this height span the whole plane. On the corrected potential one of them has 4 moves, of 0.6, 1.1, 1.1 and 0.6 Å, and advances by (-1.4, 2.4) Å.", "barrier for exchange with a surface atom": "On the corrected potential the Al atom that is pushed out ends 2.2 Å from where the adatom was."}, "sites_and_saddles_in_r²SCAN+rVV10": {"lowest site": {"place": "0.2 Å from a bridge", "nearest_neighbours_A": "2 Al at 2.52, 1 Al at 2.69, 1 Al at 2.83", "height_over_the_clean_slab's_outermost_atom_A": 1.78, "most_displaced_atom_of_the_slab": "Al, by 0.38 Å", "adatom's_Hirshfeld_moment_muB": 0.94, "cell's_moment_muB": 1.01, "change_in_the_work_function_eV": -0.41, "atoms_around_the_adatom_A": "Ta 0.00 0.00 0.00; Al -1.62 0.20 -1.92; Al 1.62 0.20 -1.92; Al 0.00 -2.16 -1.60; Al 0.00 2.41 -1.47; Al -2.87 -2.28 -1.73; Al 2.88 -2.28 -1.73; Al 0.00 -0.61 -4.11"}, "saddle of the hop": {"energy_over_the_lowest_site_eV": 0.138, "nearest_neighbours_A": "1 Al at 2.40, 1 Al at 2.74, 1 Al at 2.75", "height_over_the_clean_slab's_outermost_atom_A": 1.61, "most_displaced_atom_of_the_slab": "Al, by 0.70 Å", "adatom's_Hirshfeld_moment_muB": 0.89, "cell's_moment_muB": 1.03, "change_in_the_work_function_eV": -0.21, "adatom's_rough_share_of_the_motion_along_the_path": 0.47, "atoms_around_the_adatom_A": "Ta 0.00 0.00 0.00; Al 0.57 0.35 -2.30; Al -0.99 -2.13 -1.41; Al -2.35 0.22 -1.41; Al 1.72 -2.04 -1.34; Al -0.92 2.54 -1.34; Al 3.20 0.26 -1.44; Al 1.82 2.67 -1.44"}, "saddle of the exchange": {"energy_over_the_lowest_site_eV": 0.639, "nearest_neighbours_A": "1 Al at 2.51, 1 Al at 2.53, 1 Al at 2.60, 1 Al at 2.86", "height_over_the_clean_slab's_outermost_atom_A": 1.7, "most_displaced_atom_of_the_slab": "Al, by 1.49 Å, with its neighbours 1 Ta at 2.51 Å", "adatom's_Hirshfeld_moment_muB": 0.97, "cell's_moment_muB": 1.05, "change_in_the_work_function_eV": -0.24, "adatom's_rough_share_of_the_motion_along_the_path": 0.2, "atoms_around_the_adatom_A": "Ta 0.00 0.00 0.00; Al 0.39 -2.43 -0.50; Al -1.28 1.07 -1.89; Al 1.69 0.97 -1.71; Al -2.06 -1.45 -1.37; Al 2.84 -1.54 -1.55; Al 0.25 3.40 -1.62; Al 0.23 0.02 -3.97"}, "end of the exchange": {"energy_over_the_lowest_site_eV": -3.212, "nearest_neighbours_A": "1 Al at 2.65, 3 Al at 2.75, 4 Al at 2.81, 2 Al at 2.85", "height_over_the_clean_slab's_outermost_atom_A": -0.12, "most_displaced_atom_of_the_slab": "Al, by 2.55 Å, with its neighbours 1 Ta at 2.65 Å", "place": "in the place of the atom that it pushed out", "adatom's_Hirshfeld_moment_muB": 0.14, "cell's_moment_muB": 0.4, "change_in_the_work_function_eV": 0.06, "atoms_around_the_adatom_A": "Ta 0.00 0.00 0.00; Al -1.28 -0.75 2.19; Al -1.40 -0.81 -2.22; Al 0.01 1.63 -2.21; Al 1.42 -0.81 -2.21; Al 1.42 -2.42 0.13; Al -1.38 2.44 0.13; Al 1.42 2.43 0.14; Al 2.81 0.01 0.14; Al -2.85 0.04 0.08; Al -1.39 -2.49 0.07; Al -2.84 1.66 -2.21; Al 2.85 1.65 -2.20; Al 0.02 -3.29 -2.21"}}, "in_the_other_searches": {"PBEsol": {"lowest site": {"place": "0.2 Å from a bridge", "nearest_neighbours_A": "2 Al at 2.51, 1 Al at 2.66, 1 Al at 2.79", "size_of_the_adatom's_moment_muB": 0.0}, "saddle of the easiest hop": {"nearest_neighbours_A": "1 Al at 2.40, 1 Al at 2.73, 1 Al at 2.74", "size_of_the_adatom's_moment_muB": 0.0}}}, "clean_surface": {"work_function_eV": {"r²SCAN+rVV10": 4.14, "PBEsol": 4.09, "RPBE": 3.94}}, "free_atom": {"moment_muB": {"r²SCAN+rVV10": 3.0, "PBEsol": 3.0, "RPBE": 3.0}}, "notes_on_the_results": {"doubts": ["The separate search in PBEsol gave a lower barrier for exchange with a surface atom. Its saddle isn't quite r²SCAN+rVV10's, so the difference may be a missed path's, and not the functional's."]}, "run_times": ["r²SCAN+rVV10 relaxation of a bulk metal in the DFT code (1 atoms): 7 s on 8 vCPUs (AMD EPYC).", "r²SCAN+rVV10 relaxation of a clean slab (64 atoms): 74 s on 16 vCPUs (AMD EPYC).", "search for sites and paths on the learned potential PET-MAD-S v1.6.0 (65 atoms): 233 s on 8 vCPUs (AMD EPYC).", "r²SCAN+rVV10 single points that steer the search in the DFT code, 9 runs (65 atoms): 53 to 240 s each on 16 vCPUs (AMD EPYC, Intel Xeon).", "search for sites and paths on the learned potential PET-MAD-S v1.6.0, corrected to the DFT points so far, 16 runs (65 atoms): 268 to 691 s each on 8 vCPUs (AMD EPYC, Intel Xeon).", "r²SCAN+rVV10 points that settle a minimum, and its search for lower states, in the DFT code, 3 runs (65 atoms): 226 to 403 s each on 16 vCPUs (AMD EPYC, Intel Xeon).", "r²SCAN+rVV10 points that settle a saddle, and its search for lower states, in the DFT code, 4 runs (65 atoms): 332 to 531 s each on 16 vCPUs (AMD EPYC 9755, Intel Xeon, Intel Xeon 6975P-C).", "r²SCAN+rVV10 single point of a clean slab, with the search for lower states, in the DFT code (64 atoms): 85 s on 16 vCPUs (AMD EPYC).", "r²SCAN+rVV10 states of a free atom in the DFT code (1 atoms): 49 s on 8 vCPUs (AMD EPYC).", "PBEsol relaxation of a bulk metal in the DFT code (1 atoms): 5 s on 8 vCPUs (AMD EPYC).", "PBEsol relaxation of a clean slab, 2 runs (64 atoms): 7 to 40 s each on 16 vCPUs (AMD EPYC).", "PBEsol single point of a clean slab, with the search for lower states, in the DFT code (64 atoms): 60 s on 16 vCPUs (AMD EPYC).", "PBEsol states of a free atom in the DFT code (1 atoms): 16 s on 8 vCPUs (AMD EPYC).", "PBEsol points that settle a minimum, and its search for lower states, in the DFT code, 4 runs (65 atoms): 89 to 250 s each on 16 vCPUs (AMD EPYC, Intel Xeon, Intel Xeon Platinum 8488C).", "PBEsol points that settle a saddle, and its search for lower states, in the DFT code, 8 runs (65 atoms): 115 to 355 s each on 16 vCPUs (Intel Xeon, Intel Xeon 6975P-C).", "PBEsol single points that steer the search in the DFT code, 2 runs (65 atoms): 59 to 60 s each on 16 vCPUs (AMD EPYC 9755, Intel Xeon 6975P-C).", "RPBE relaxation of a bulk metal in the DFT code (1 atoms): 6 s on 8 vCPUs (AMD EPYC).", "RPBE relaxation of a clean slab, 2 runs (64 atoms): 7 to 44 s each on 16 vCPUs (AMD EPYC).", "RPBE single point of a clean slab, with the search for lower states, in the DFT code (64 atoms): 57 s on 16 vCPUs (AMD EPYC).", "RPBE states of a free atom in the DFT code (1 atoms): 17 s on 8 vCPUs (AMD EPYC).", "RPBE points that settle a minimum, and its search for lower states, in the DFT code (65 atoms): 189 s on 16 vCPUs (Intel Xeon).", "RPBE points that settle a saddle, and its search for lower states, in the DFT code, 3 runs (65 atoms): 284 to 470 s each on 16 vCPUs (AMD EPYC 9755, Intel Xeon)."]}